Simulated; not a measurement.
{"formula": "KPuF6", "space_group": "P-31c", "property": "relaxed structure and formation energy", "method": {"name": "r²SCAN+U (U = 1 eV on Pu)", "program": "dft", "known_error": "On 18 oxides and halides of Np and Pu in our tests, each left out of the fit of its elements' energies, it missed measured formation enthalpies by 0.04 eV per atom on average, but, partly against estimated enthalpies, it put some halides 0.05 to 0.27 too low."}, "notes": ["DFT took every step of the relaxation. No distortion of lower symmetry was looked for, except any that an order of spins or orbitals brings, so the crystal may be unstable against one.", "The values with spin–orbit coupling rest on a further run, with no atom moved and the spins started along c. All the others leave it out.", "The hull is built from a list of measured and predicted phases of these elements, in the same method. Most of those were relaxed by a learned potential and then loosely by DFT, which in a few left the potential's cell as it was.", "The energies of the metals with a U, and of O₂, F₂ and Cl₂, each have a shift that is fitted to measured formation enthalpies.", "The density takes Pu's mass number as 244.", "The formation energy is relative to bcc K, Pu's fitted energy and F₂'s fitted energy.", "The moments on plutonium are the spins alone, without the orbital moment, which opposes the spin and is usually as large or larger. The real moments on plutonium, and their order, may be quite different, or they may vanish.", "Plutonium has no stable isotope, so this crystal is radioactive.", "The formation energy isn't corrected for spin–orbit coupling.", "In our tests on NpO₂ and PuO₂, the gap in r²SCAN+U was 0.9 to 1.4 eV too narrow (against the measured gaps in McCleskey et al., J. Appl. Phys. 113, 013515, 2013).", "r²SCAN+U can choose the wrong magnetic order, or give one to a crystal that really has none."], "caution": "Some of these results are doubtful; see the notes after them.", "values": {"formation_energy_eV_per_atom": -3.343, "energy_above_hull_meV_per_atom": 0, "band_gap_eV": 2.39, "gap_is_direct": true, "least_direct_gap_eV": 2.39, "density_g_per_cm3": 4.19, "volume_Å3_per_atom": 19.7, "magnetic_order": "ferromagnetic", "kind_of_order_is_decided_in_this_method": false, "net_moment_μB_per_formula_unit": 3.0, "band_gap_with_spin_orbit_eV": 2.32, "dimensions_of_bonding": 3, "is_polar": false, "nearest_neighbours_Å": {"Pu–F": 2.06, "K–F": 2.64}, "neighbours": {"K": "6 F at 2.64 Å [KF₆ octahedron, angles 77 to 107°]", "Pu": "6 F at 2.06 Å [PuF₆ octahedron]", "F": "1 Pu at 2.06 Å and 1 K at 2.64 Å"}, "lowest_mixture_of_other_formulas": [{"formula": "KPu2F11", "space_group": "Ibam", "share_of_atoms": 0.583, "formation_energy_eV_per_atom": -3.33, "structure_is_from": "Alexandria"}, {"formula": "K2PuF7", "space_group": "C2/c", "share_of_atoms": 0.417, "formation_energy_eV_per_atom": -3.316, "structure_is_from": "Alexandria"}], "energy_above_that_mixture_meV_per_atom": -18}, "structure": {"cell": {"a": 5.451, "c": 12.248}, "sites": [["K", "2c", "1/3", "2/3", 0.25], ["Pu", "2b", 0, 0, 0], ["F", "12i", 0.0005, 0.3046, 0.1003]], "relaxed_in": "r²SCAN+U (U = 1 eV on Pu)", "before_relaxation": {"source": "a calculated one from the Alexandria database", "space_group": "P-31c", "cell": {"a": 5.934, "c": 11.551}, "sites": [["K", "2c", "1/3", "2/3", 0.25], ["Pu", "2b", 0, 0, 0], ["F", "12i", 0.0134, 0.2894, 0.1051]]}}, "notes_on_the_results": {"notes": ["The lowest orders that were compared lie within 1 meV per magnetic atom of each other, so in this method the crystal would order only below about 10 K, if at all, unless other pairs of spins couple more strongly.", "Started from a learned potential's guess instead, DFT relaxes the crystal into another form, which isn't clearly lower.", "Another structure of this formula, one from OQMD in space group R-3m, lies 1 meV per atom above the crystal, which counts as a tie, and its volume is about 14% smaller.", "The magnetic order is undecided, since the lowest states are too close to rank with confidence.", "Occupations of the f shells' natural orbitals, out of 1 for each spin, with U = 1 eV on Pu: Pu, majority 0.98 × 3, 0.26 × 3, 0.00 and minority 0.19 × 2, 0.18, 0.07 × 3, 0.00. These 5f orbitals are found without spin–orbit coupling, which would mix them, so the real states are combinations of them.", "The electrons with a U may settle in several states, and this is the lowest that a search found in this cell.", "The band gap is direct, at M. Both edges of the gap belong to the majority spin."]}, "run_times": {"relaxation_and_ground_state": ["The learned potential PET-OMat, first guess at the structure, which DFT may not use (16 atoms): 13 s on 4 vCPUs (AMD EPYC).", "r²SCAN+U single point, 17 runs: from 19 s (16 atoms, 18 k-points, spin-polarised, light settings) to 2.6 min (16 atoms, 32 k-points, spin-polarised) on 4 vCPUs, summing to 14 min.", "r²SCAN+U single point, 22 runs (spin-polarised): from 7 s (16 atoms, 75 k-points, light settings) to 59 s (16 atoms, 100 k-points, light settings) on 16 vCPUs, summing to 11 min.", "r²SCAN+U search for the lowest filling of the orbitals, 4 runs (16 atoms, 12 k-points, spin-polarised, light settings): 16 s to 3.2 min each on 4 vCPUs, summing to 6.6 min.", "r²SCAN+U relaxation, 6 runs (spin-polarised): from 23 s (16 atoms, 48 k-points, 2 steps) to 3.0 min (32 atoms, 16 k-points, 13 steps) on 16 vCPUs (AMD EPYC), summing to 6.6 min.", "r²SCAN+U single point with band energies, 2 runs (16 atoms, 150 k-points, spin-polarised): 29 s (bands at 37 k-points) and 59 s (bands at 19 k-points) on 16 vCPUs.", "r²SCAN+U single point with band energies (16 atoms, 32 k-points, bands at 14 k-points, spin-polarised): 73 s on 4 vCPUs (Intel Xeon).", "r²SCAN+U+SOC single point with band energies (16 atoms, 32 k-points, bands at 14 k-points): 43 s on 16 vCPUs (AMD EPYC).", "Together these used 6.7 vCPU-hours."]}}